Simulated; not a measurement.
{"formula": "Sr2GaAlTe5", "space_group": "Cmc2_1", "property": "spontaneous polarisation and its reversal", "method": {"name": "r²SCAN+rVV10, with a search for a non-polar structure from which the Berry phase could be followed, at 0 K", "program": "The DFT code, with our own scripts for that search", "known_error": "In our tests on eight crystals a second program repeated the reference's energy within about 4 meV per atom, but those references all had sound paths to their crystals, and lay less than 200 meV per atom above them."}, "notes": ["The reference was relaxed with its symmetry held, and is given with its own axes, origin and order of sites.", "The search went on to far references, which take a large shear, or a shift of over 1.2 Å for some atom or 0.56 Å as a root mean square.", "Of three far references that were found, DFT was given only the two that a learned potential, PET-OMat, chose after relaxing each itself. No value here is the potential's.", "References were sought only in the crystal's primitive cell. An antipolar order that needs a larger cell wasn't tried, and could lie far lower, even below the crystal.", "The values leave out spin–orbit coupling.", "The remaining notes are on the crystal's structure and ground state.", "Without spin–orbit coupling, a narrow gap in r²SCAN+rVV10 of a compound of Sb, Te, Hg or Tl can be too wide as well as too narrow.", "With spin–orbit coupling a gap in r²SCAN+rVV10 is usually too narrow, so it needn't be nearer the real one than the gap without."], "caution": "Some of these results are doubtful; see the notes after them.", "structure": {"cell": {"a": 4.189, "b": 20.426, "c": 13.276}, "sites": [["Sr", "4a", 0, 0.1146, 0], ["Sr", "4a", 0, 0.1203, 0.3824], ["Ga", "4a", 0, 0.4341, 0.2291], ["Al", "4a", 0, 0.2294, 0.6568], ["Te", "4a", 0, 0.0417, 0.6167], ["Te", "4a", 0, 0.2806, 0.0164], ["Te", "4a", 0, 0.3105, 0.2937], ["Te", "4a", 0, 0.3558, 0.6886], ["Te", "4a", 0, 0.4943, 0.3995]], "relaxed_in": "r²SCAN+rVV10", "starting_structure": "a calculated one from the Alexandria database"}, "values": {"spontaneous_polarisation_μC_per_cm2": null, "switching_barrier_upper_bound_meV_per_atom": null, "polar_well_depth_upper_bound_meV_per_atom": null, "ideal_switching_field_upper_bound_MV_per_cm": null, "reference_energy_above_the_crystal_meV_per_atom": 113, "reference_structure": {"space_group": "Cmcm", "cell": {"a": 4.33, "b": 20.473, "c": 12.826}, "sites": [["Sr", "8f", 0, 0.3922, 0.058], ["Ga", "4c", 0, 0.1044, 0.25], ["Al", "4c", 0, 0.7345, 0.25], ["Te", "4a", 0, 0, 0], ["Te", "4c", 0, 0.5335, 0.25], ["Te", "4c", 0, 0.8601, 0.25], ["Te", "8f", 0, 0.2015, 0.1066]]}}, "ground_state": {"method": "r²SCAN+rVV10", "program": "dft", "energy_above_hull_meV_per_atom": 72, "magnetic_order": "none"}, "notes_on_the_results": {"notes": ["No polarisation or barrier is given. The reference is a non-polar structure halfway to the reversed crystal, but it has no gap, or one under 0.15 eV, in r²SCAN+rVV10 (whose gaps are usually too narrow). Each atom is taken straight to a nearby place of its kind in the reversed copy, so routes on which a group turns far, and most on which layers slide, aren't tried.", "With no path to it, a reference this high says little of how firmly the crystal is polar, and no depth is given for the polar well.", "A far one, in space group C2/c, lies 234 meV per atom above the crystal. It gives no polarisation, since it has no gap, or one under 0.15 eV, in r²SCAN+rVV10 (whose gaps are usually too narrow)."]}, "run_times": {"this_property": ["r²SCAN+rVV10 relaxation, 6 runs (18 atoms): from 21 s (40 k-points, 10 steps) to 3.0 min (48 k-points, 29 steps) on 16 vCPUs, summing to 5.6 min.", "r²SCAN+rVV10 single point, 3 runs (18 atoms): from 13 s (160 k-points) to 46 s (180 k-points) on 16 vCPUs, summing to 76 s.", "The learned potential PET-OMat, screening of polarisation-switching paths (18 atoms, 3 paths): 21 s on 4 vCPUs (Intel Xeon).", "Together these used 1.9 vCPU-hours."]}}